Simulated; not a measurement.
{"formula": "C6H5N3OS", "space_group": "P2_1", "property": "band gap", "method": {"name": "HSE06, without phonons or spin–orbit coupling, but for the values that name the coupling", "program": "dft", "known_error": ""}, "notes": ["HSE06's band edges were sought on its k-mesh, at points where the ground state's bands lie at or near their edges, and where its own levels pointed to a narrower gap. So a place that symmetry doesn't fix is usually taken from those bands, and is only rough.", "Coordinates of k are in the reciprocal axes of the conventional cell."], "values": {"band_gap_eV": 3.5, "gap_type": "indirect, but nearly direct", "valence_top_at": "near k = (0.03, 0.21, 0.48)", "conduction_bottom_at": "zone-boundary point k = (0, 0, 0.5)", "least_direct_gap_eV": 3.53, "least_direct_gap_at": "near k = (0.01, 0.18, 0.46)", "band_gap_with_spin_orbit_eV": 3.5}, "structure": {"cell": {"a": 7.762, "b": 3.676, "c": 11.362, "beta": 97.47}, "sites": [["C", "2a", 0.0006, 0, 0.3428], ["C", "2a", 0.181, 0.13, 0.3609], ["C", "2a", 0.204, 0.9296, 0.1514], ["C", "2a", 0.2721, 0.0797, 0.2607], ["C", "2a", 0.4324, 0.8435, 0.6641], ["C", "2a", 0.4627, 0.0837, 0.1347], ["H", "2a", 0.0706, 0.5248, 0.5809], ["H", "2a", 0.3294, 0.9609, 0.7085], ["H", "2a", 0.3788, 0.6406, 0.5997], ["H", "2a", 0.417, 0.6372, 0.901], ["H", "2a", 0.4949, 0.0531, 0.6174], ["O", "2a", 0.2417, 0.2752, 0.4559], ["N", "2a", 0.0854, 0.3584, 0.7516], ["N", "2a", 0.3231, 0.9328, 0.0738], ["N", "2a", 0.4394, 0.1775, 0.2465], ["S", "2a", -0.0077, 0.7845, 0.1234]], "relaxed_in": "r²SCAN+rVV10", "starting_structure": "a measured one from the Crystallography Open Database"}, "ground_state": {"method": "r²SCAN+rVV10", "program": "dft", "energy_above_hull_meV_per_atom": 270, "band_gap_eV": 2.8, "magnetic_order": "none"}, "notes_on_the_results": {"notes": ["Spin–orbit coupling doesn't change the gap in r²SCAN on this structure, and so is taken not to change HSE06's.", "The remaining notes are on the crystal's structure and ground state.", "Its volume ends 8% smaller than in the measured structure from which it began. The calculation leaves out thermal and zero-point expansion."]}, "run_times": {"this_property": ["HSE06 single point with band energies (32 atoms, 30 k-points, bands at 8 k-points): 25 s on 16 vCPUs (AMD EPYC).", "r²SCAN single point (32 atoms, 30 k-points): 11 s on 4 vCPUs (AMD EPYC).", "r²SCAN single point (32 atoms, 120 k-points): 9 s on 16 vCPUs (AMD EPYC).", "r²SCAN single point with band energies, 3 runs (32 atoms, 30 k-points): from 10 s (bands at 45 k-points) to 19 s (bands at 87 k-points) on 16 vCPUs (AMD EPYC), summing to 40 s.", "r²SCAN+SOC single point with band energies (32 atoms, 30 k-points, with a search for the band edges over many further k-points): 57 s on 16 vCPUs (AMD EPYC).", "Together these used 36 vCPU-minutes.", "Of these, the runs added for a study of the band edges with spin–orbit coupling (methods run: r²SCAN, r²SCAN+SOC) used 29 vCPU-minutes.", "A calculation may also rest on runs that weren't added for it."]}}